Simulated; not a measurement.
{"formula": "Dy(SeO3)Cl", "space_group": "Pnma", "property": "infrared spectrum", "method": {"name": "r²SCAN, from the harmonic vibrations at Γ and the Born charges", "program": "our DFT code", "known_error": "In our tests of r²SCAN on 200 measured infrared and Raman lines of 41 crystals, half of the frequencies were within 1.6% and nine in ten within 7%, soft ones worst, but no intensity was compared with a measurement; none of those tests used our PAW files with 4f in the core."}, "notes": ["By symmetry, the optical modes are 11Ag + 7B1g + 11B2g + 7B3g, seen in Raman spectra alone; 10B1u + 6B2u + 10B3u, seen in infrared spectra alone; and 7Au, seen in neither.", "Only a few kinds of bond are examined in naming a mode's motion, so it may also stretch others.", "The lines are at their harmonic, transverse frequencies. Stability away from Γ wasn't calculated. Intensities are areas, averaged over directions and for a mole of the formula as it's written. A relative one has the largest as 100, and is null where symmetry forbids the line. Brackets give the direction of the field that is absorbed. Only the main shares of the kinetic energy are given.", "The remaining notes are on the crystal's structure and ground state.", "Dy is calculated as trivalent, with its 4f electrons held in the core, so their moment and levels are left out. Its PAW file is pslibrary's, regenerated with an added f projector that was set by agreement with VASP.", "The gap in r²SCAN is usually too narrow, but the 4f levels that are left out, above all Pr's and Tb's, can really lie inside a wide gap, and make the real one narrower still."], "values": {"infrared_active_lines": 26, "strongest_line_cm-1": 653, "its_intensity_km_per_mol": 1018, "total_intensity_km_per_mol": 3527, "highest_polar_longitudinal_frequency_cm-1": 909, "lines": [{"frequency_cm-1": 42, "symmetry": "Au", "relative_intensity": null, "raman_active": false, "kinetic_energy": "Dy 46%, Se 36%"}, {"frequency_cm-1": 59, "symmetry": "B2g", "relative_intensity": null, "raman_active": true, "kinetic_energy": "Dy 44%, Se 25%, Cl 18%"}, {"frequency_cm-1": 63, "symmetry": "Ag", "relative_intensity": null, "raman_active": true, "kinetic_energy": "Se 48%, O 23%, Dy 22%", "motion": "shifts SeO₃ groups"}, {"frequency_cm-1": 66, "symmetry": "B1u (∥ c)", "relative_intensity": 0, "raman_active": false, "kinetic_energy": "Dy 53%, Se 21%, O 16%"}, {"frequency_cm-1": 69, "symmetry": "B2u (∥ b)", "relative_intensity": 0, "raman_active": false, "kinetic_energy": "O 54%, Cl 44%"}, {"frequency_cm-1": 72, "symmetry": "Au", "relative_intensity": null, "raman_active": false, "kinetic_energy": "Cl 84%"}, {"frequency_cm-1": 73, "symmetry": "B3g", "relative_intensity": null, "raman_active": true, "kinetic_energy": "Cl 83%"}, {"frequency_cm-1": 81, "symmetry": "B1g", "relative_intensity": null, "raman_active": true, "kinetic_energy": "Cl 85%"}, {"frequency_cm-1": 83, "symmetry": "B3u (∥ a)", "relative_intensity": 3, "raman_active": false, "kinetic_energy": "Se 39%, Dy 26%, Cl 22%"}, {"frequency_cm-1": 85, "symmetry": "Ag", "relative_intensity": null, "raman_active": true, "kinetic_energy": "Dy 73%"}, {"frequency_cm-1": 94, "symmetry": "B3g", "relative_intensity": null, "raman_active": true, "kinetic_energy": "Se 34%, O 32%, Dy 31%"}, {"frequency_cm-1": 98, "symmetry": "B1g", "relative_intensity": null, "raman_active": true, "kinetic_energy": "Se 43%, Dy 27%, O 17%"}, {"frequency_cm-1": 99, "symmetry": "B2u (∥ b)", "relative_intensity": 5, "raman_active": false, "kinetic_energy": "O 46%, Cl 41%"}, {"frequency_cm-1": 103, "symmetry": "Ag", "relative_intensity": null, "raman_active": true, "kinetic_energy": "Cl 74%"}, {"frequency_cm-1": 106, "symmetry": "B2g", "relative_intensity": null, "raman_active": true, "kinetic_energy": "Dy 34%, O 33%, Se 24%"}, {"frequency_cm-1": 107, "symmetry": "B3u (∥ a)", "relative_intensity": 0, "raman_active": false, "kinetic_energy": "Cl 65%, Se 21%"}, {"frequency_cm-1": 108, "symmetry": "B1u (∥ c)", "relative_intensity": 0, "raman_active": false, "kinetic_energy": "O 42%, Se 33%, Dy 20%"}, {"frequency_cm-1": 110, "symmetry": "B2g", "relative_intensity": null, "raman_active": true, "kinetic_energy": "Dy 55%, Se 21%"}, {"frequency_cm-1": 121, "symmetry": "B3g", "relative_intensity": null, "raman_active": true, "kinetic_energy": "O 74%", "motion": "turns SeO₃ groups"}, {"frequency_cm-1": 135, "symmetry": "B1g", "relative_intensity": null, "raman_active": true, "kinetic_energy": "O 92%", "motion": "turns SeO₃ groups"}, {"frequency_cm-1": 140, "symmetry": "B1u (∥ c)", "relative_intensity": 1, "raman_active": false, "kinetic_energy": "Cl 79%"}, {"frequency_cm-1": 143, "symmetry": "Au", "relative_intensity": null, "raman_active": false, "kinetic_energy": "O 39%, Se 28%, Dy 28%"}, {"frequency_cm-1": 144, "symmetry": "B2g", "relative_intensity": null, "raman_active": true, "kinetic_energy": "Cl 65%, Dy 20%"}, {"frequency_cm-1": 148, "symmetry": "Ag", "relative_intensity": null, "raman_active": true, "kinetic_energy": "Dy 80%"}, {"frequency_cm-1": 154, "symmetry": "B3u (∥ a)", "relative_intensity": 0, "raman_active": false, "kinetic_energy": "Dy 78%"}, {"frequency_cm-1": 159, "symmetry": "B2u (∥ b)", "relative_intensity": 5, "raman_active": false, "kinetic_energy": "Se 40%, Dy 37%, O 21%"}, {"frequency_cm-1": 179, "symmetry": "B2g", "relative_intensity": null, "raman_active": true, "kinetic_energy": "O 50%, Dy 29%, Se 21%"}, {"frequency_cm-1": 182, "symmetry": "Au", "relative_intensity": null, "raman_active": false, "kinetic_energy": "O 85%", "motion": "turns SeO₃ groups"}, {"frequency_cm-1": 185, "symmetry": "B1g", "relative_intensity": null, "raman_active": true, "kinetic_energy": "Dy 61%, Se 19%, O 19%"}, {"frequency_cm-1": 193, "symmetry": "B3g", "relative_intensity": null, "raman_active": true, "kinetic_energy": "Dy 62%, Se 21%, O 16%"}, {"frequency_cm-1": 200, "symmetry": "Ag", "relative_intensity": null, "raman_active": true, "kinetic_energy": "Se 46%, O 39%"}, {"frequency_cm-1": 203, "symmetry": "B3u (∥ a)", "relative_intensity": 11, "raman_active": false, "kinetic_energy": "Dy 34%, Se 30%, O 26%"}, {"frequency_cm-1": 213, "symmetry": "B1u (∥ c)", "relative_intensity": 10, "raman_active": false, "kinetic_energy": "O 53%, Dy 37%"}, {"frequency_cm-1": 215, "symmetry": "B1u (∥ c)", "relative_intensity": 22, "raman_active": false, "kinetic_energy": "Dy 33%, Cl 30%, Se 22%"}, {"frequency_cm-1": 228, "symmetry": "B3u (∥ a)", "relative_intensity": 0, "raman_active": false, "kinetic_energy": "Cl 66%, Se 16%"}, {"frequency_cm-1": 231, "symmetry": "Ag", "relative_intensity": null, "raman_active": true, "kinetic_energy": "Cl 54%, Se 20%"}, {"frequency_cm-1": 234, "symmetry": "Ag", "relative_intensity": null, "raman_active": true, "kinetic_energy": "O 65%, Cl 29%"}, {"frequency_cm-1": 235, "symmetry": "B2g", "relative_intensity": null, "raman_active": true, "kinetic_energy": "Se 46%, O 39%", "motion": "shifts SeO₃ groups"}, {"frequency_cm-1": 241, "symmetry": "B3u (∥ a)", "relative_intensity": 7, "raman_active": false, "kinetic_energy": "O 76%, Cl 19%", "motion": "turns SeO₃ groups"}, {"frequency_cm-1": 246, "symmetry": "B2g", "relative_intensity": null, "raman_active": true, "kinetic_energy": "Cl 94%"}, {"frequency_cm-1": 254, "symmetry": "B1u (∥ c)", "relative_intensity": 0, "raman_active": false, "kinetic_energy": "Cl 61%, Se 22%"}, {"frequency_cm-1": 286, "symmetry": "Au", "relative_intensity": null, "raman_active": false, "kinetic_energy": "O 78%", "motion": "stretches Dy–O"}, {"frequency_cm-1": 298, "symmetry": "B3g", "relative_intensity": null, "raman_active": true, "kinetic_energy": "O 91%", "motion": "stretches Dy–O"}, {"frequency_cm-1": 302, "symmetry": "B1g", "relative_intensity": null, "raman_active": true, "kinetic_energy": "O 90%", "motion": "stretches Dy–O"}, {"frequency_cm-1": 306, "symmetry": "B2u (∥ b)", "relative_intensity": 11, "raman_active": false, "kinetic_energy": "O 89%", "motion": "turns SeO₃ groups"}, {"frequency_cm-1": 333, "symmetry": "Au", "relative_intensity": null, "raman_active": false, "kinetic_energy": "O 95%", "motion": "bends SeO₃ groups"}, {"frequency_cm-1": 341, "symmetry": "B2u (∥ b)", "relative_intensity": 6, "raman_active": false, "kinetic_energy": "O 92%", "motion": "bends SeO₃ groups"}, {"frequency_cm-1": 348, "symmetry": "B1g", "relative_intensity": null, "raman_active": true, "kinetic_energy": "O 90%", "motion": "bends SeO₃ groups"}, {"frequency_cm-1": 350, "symmetry": "B3g", "relative_intensity": null, "raman_active": true, "kinetic_energy": "O 92%", "motion": "bends SeO₃ groups"}, {"frequency_cm-1": 422, "symmetry": "Ag", "relative_intensity": null, "raman_active": true, "kinetic_energy": "O 74%, Se 24%", "motion": "bends SeO₃ groups"}, {"frequency_cm-1": 432, "symmetry": "B3u (∥ a)", "relative_intensity": 15, "raman_active": false, "kinetic_energy": "O 71%, Se 25%", "motion": "bends SeO₃ groups"}, {"frequency_cm-1": 438, "symmetry": "B1u (∥ c)", "relative_intensity": 1, "raman_active": false, "kinetic_energy": "O 80%, Se 18%", "motion": "bends SeO₃ groups"}, {"frequency_cm-1": 441, "symmetry": "B2g", "relative_intensity": null, "raman_active": true, "kinetic_energy": "O 82%, Se 16%", "motion": "bends SeO₃ groups"}, {"frequency_cm-1": 498, "symmetry": "Ag", "relative_intensity": null, "raman_active": true, "kinetic_energy": "O 86%", "motion": "bends SeO₃ groups"}, {"frequency_cm-1": 516, "symmetry": "B2g", "relative_intensity": null, "raman_active": true, "kinetic_energy": "O 84%, Se 15%", "motion": "bends SeO₃ groups"}, {"frequency_cm-1": 516, "symmetry": "B3u (∥ a)", "relative_intensity": 20, "raman_active": false, "kinetic_energy": "O 83%, Se 16%", "motion": "bends SeO₃ groups"}, {"frequency_cm-1": 529, "symmetry": "B1u (∥ c)", "relative_intensity": 6, "raman_active": false, "kinetic_energy": "O 83%, Se 16%", "motion": "bends SeO₃ groups"}, {"frequency_cm-1": 653, "symmetry": "B2u (∥ b)", "relative_intensity": 100, "raman_active": false, "kinetic_energy": "O 84%, Se 16%", "motion": "stretches Se–O antisymmetrically"}, {"frequency_cm-1": 653, "symmetry": "Au", "relative_intensity": null, "raman_active": false, "kinetic_energy": "O 84%, Se 16%", "motion": "stretches Se–O antisymmetrically"}, {"frequency_cm-1": 704, "symmetry": "B3g", "relative_intensity": null, "raman_active": true, "kinetic_energy": "O 87%", "motion": "stretches Se–O antisymmetrically"}, {"frequency_cm-1": 707, "symmetry": "B1g", "relative_intensity": null, "raman_active": true, "kinetic_energy": "O 87%", "motion": "stretches Se–O antisymmetrically"}, {"frequency_cm-1": 733, "symmetry": "B1u (∥ c)", "relative_intensity": 76, "raman_active": false, "kinetic_energy": "O 86%", "motion": "stretches Se–O antisymmetrically"}, {"frequency_cm-1": 764, "symmetry": "Ag", "relative_intensity": null, "raman_active": true, "kinetic_energy": "O 86%", "motion": "stretches Se–O antisymmetrically"}, {"frequency_cm-1": 784, "symmetry": "B3u (∥ a)", "relative_intensity": 16, "raman_active": false, "kinetic_energy": "O 88%", "motion": "stretches Se–O antisymmetrically"}, {"frequency_cm-1": 833, "symmetry": "B2g", "relative_intensity": null, "raman_active": true, "kinetic_energy": "O 89%", "motion": "stretches Se–O"}, {"frequency_cm-1": 860, "symmetry": "B3u (∥ a)", "relative_intensity": 1, "raman_active": false, "kinetic_energy": "O 91%", "motion": "stretches Se–O symmetrically"}, {"frequency_cm-1": 871, "symmetry": "B1u (∥ c)", "relative_intensity": 28, "raman_active": false, "kinetic_energy": "O 91%", "motion": "stretches Se–O symmetrically"}, {"frequency_cm-1": 875, "symmetry": "Ag", "relative_intensity": null, "raman_active": true, "kinetic_energy": "O 92%", "motion": "stretches Se–O symmetrically"}, {"frequency_cm-1": 877, "symmetry": "B2g", "relative_intensity": null, "raman_active": true, "kinetic_energy": "O 89%", "motion": "stretches Se–O"}]}, "structure": {"cell": {"a": 7.286, "b": 6.938, "c": 8.79}, "sites": [["Dy", "4c", 0.1035, 0.25, 0.0385], ["Se", "4c", 0.2113, 0.25, 0.6323], ["Cl", "4c", 0.436, 0.25, 0.1846], ["O", "4c", 0.2504, 0.25, 0.8198], ["O", "8d", 0.1407, 0.573, 0.0691]], "relaxed_in": "r²SCAN", "starting_structure": "a calculated one from the Materials Project"}, "ground_state": {"method": "r²SCAN", "program": "our DFT code", "energy_above_hull_meV_per_atom": 0, "magnetic_order_without_4f_moments": "none"}, "notes_on_the_results": {"notes": ["The Born charges, as means over directions and each element's atoms, are 4.11 for Dy, 2.88 for Se, −1.28 for Cl and −1.90 for O. A line's dipole needn't follow from the mean Born charges, since their principal values run from 1.92 to 3.73 for Se, from −2.12 to −0.79 for Cl and from −3.78 to −0.80 for O."]}, "run_times": {"this_property": ["Our DFT code, r²SCAN DFPT Γ-point phonons, permittivity and Born charges with their ground state (24 atoms, 24 k-points, 96-point k-mesh for the field's response in a reduced basis): 9.2 min on 16 vCPUs (AMD EPYC)."]}}